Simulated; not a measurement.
{"formula": "Ag3BiTe3", "space_group": "R-3", "property": "refractive index and optical absorption", "method": {"name": "r²SCAN+rVV10 by independent particles, moved to HSE06's gap, without excitons, local fields, phonons or spin–orbit coupling", "program": "dft", "known_error": "In our test on PbTe, whose gap spin–orbit coupling nearly closes, this method falsely made it a solar cell of 28% efficiency."}, "notes": ["If p, d or f levels of Bi and Te form a band edge, spin–orbit coupling mixes them, which can brighten a weak or forbidden transition, though not one that parity forbids.", "The onsets share the error of HSE06's gap. In our tests on 56 compounds of Tl, Pb or Bi, HSE06 without spin–orbit coupling missed the measured gap by 0.5 eV on average, and was usually too wide.", "Coordinates of k are in the reciprocal axes of the conventional cell.", "The remaining notes are on the crystal's structure and ground state.", "The ground state's two gaps alone don't show whether spin–orbit coupling has inverted the bands.", "r²SCAN+rVV10 puts Cu's and Ag's filled d levels too high, so such a compound's gap is typically 0.6 to 1.1 eV too narrow, and can close.", "With spin–orbit coupling a gap in r²SCAN+rVV10 is usually too narrow, unless the bands are inverted, so it needn't be nearer the real one than the gap without."], "caution": "Some of these results are doubtful; see the notes after them.", "structure": {"cell": {"a": 7.717, "c": 22.679}, "sites": [["Ag", "18f", 0.0085, 0.3693, 0.3658], ["Bi", "6c", 0, 0, 0.1681], ["Te", "18f", 0.0005, 0.685, 0.4256]], "relaxed_in": "r²SCAN+rVV10", "starting_structure": "a calculated one from the Alexandria database"}, "values": {"refractive_index_at_long_wavelengths": 4.36, "electronic_permittivity": 19.0, "refractive_index_at_589_nm": 4.98, "refractive_index_at_589_nm_by_polarisation": {"across c": 4.69, "along c": 5.74}, "birefringence_at_long_wavelengths": 0.227, "birefringence_at_589_nm": 1.05, "abbe_number": null, "onset_of_direct_absorption_at_1_per_μm_eV": 1.41, "onset_above_band_gap_eV": 0.14, "onset_of_direct_absorption_at_10_per_μm_eV": 1.53, "direct_absorption_at_589_nm_per_μm": 66, "efficiency_of_an_ideal_solar_cell_0.5_μm_thick_by_direct_absorption_percent": 29.1}, "ground_state": {"method": "r²SCAN+rVV10", "program": "dft", "energy_above_hull_meV_per_atom": 35, "magnetic_order": "none"}, "notes_on_the_results": {"notes": ["Spin–orbit coupling takes much of HSE06's gap, so this spectrum, which lacks it, may be far from the real one.", "Every transition is moved up by 0.29 eV, which makes the least direct gap 1.39 eV, as in HSE06. The band gap in HSE06 is 1.27 eV, and without phonons nothing is absorbed between the two.", "The transition across r²SCAN+rVV10's least direct gap, at a point near k = (0.02, 0.5, 0.73), is weak: its Kane energy 2|p|²/m is 0.59 eV, as a mean over polarisations (0.79 across c and 0.19 along c). The first transition at that point whose mean Kane energy is 1 eV or more lies 0.22 eV higher.", "The polarisations' onsets lie close together: their spread, from where one reaches 1 per μm to where all do, is 0.08 eV.", "Up to 8 eV, the mean ε₂, smoothed by 0.1 eV, has peaks of 32 at 2.0 eV and 6.6 at 6.0 eV.", "Light of 589 nm lies above the direct gap, so the index there is the real part of a complex one, which we haven't tested and which can change fast with the wavelength. The mean index doesn't rise from 656 nm to 486, where it is 5.73 and 4.13, so it has no Abbe number.", "Sunlight (AM1.5G) offers 36.5 mA/cm² above the band gap of 1.27 eV, of which a film 500 nm thick on a mirror, with no reflection at its front, absorbs 32.4 by direct transitions. With only the radiative loss of a perfect absorber with that gap, a film's efficiency would be 29.1%.", "Spin–orbit coupling, which is left out, narrows the least direct gap by 0.55 eV, and may move the onsets by as much. A solar cell's efficiency could be far from this one."]}, "run_times": {"this_property": ["HSE06 single point with band energies (14 atoms, 50 k-points, bands at 8 k-points): 72 s on 16 vCPUs (AMD EPYC).", "r²SCAN+rVV10 single point with independent-particle optics, 2 runs (14 atoms, 4×4×4 k-mesh): 48 s (1 k-point for the optics, 22 empty bands) and 21 min (70 empty bands, k·p interpolation between the k-points) on 4 vCPUs (AMD EPYC).", "Together these used 1.8 vCPU-hours."]}}